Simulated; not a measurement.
{"formula": "Sr2MgPd4P3", "space_group": "P-4m2", "property": "plasma frequency and Fermi velocity", "method": {"name": "r²SCAN", "program": "The DFT code and BoltzTraP2 26.3.1", "known_error": "In our tests on 28 metals, its plasma frequencies missed the measured ones by 13% in the median and were mostly too high, most of all in the magnets Fe and FeSn, at 1.7 and 2.6 times the measured."}, "notes": ["BoltzTraP2 interpolated the bands from 276 irreducible k-points. The sums over the Fermi surface are at 300 K, without spin–orbit coupling. The plasma frequency is Drude's, unscreened. All electrons are taken to have one mean free path λ, which isn't calculated. Correlations that make electrons heavier are left out."], "structure": {"cell": {"a": 4.226, "c": 10.388}, "sites": [["Sr", "2g", 0, 0.5, 0.261], ["Mg", "1a", 0, 0, 0], ["Pd", "1c", 0.5, 0.5, 0.5], ["Pd", "1d", 0, 0, 0.5], ["Pd", "2g", 0, 0.5, 0.8583], ["P", "1b", 0.5, 0.5, 0], ["P", "2g", 0, 0.5, 0.6277]], "relaxed_in": "r²SCAN", "starting_structure": "a calculated one from the Alexandria database"}, "values": {"plasma_frequency_eV": 3.76, "rms_fermi_velocity_1e5_m_per_s": 4.54, "resistivity_times_mean_free_path_1e-16_ohm_m2": 16.9, "lowest_plasma_frequency_eV": 3.25, "highest_plasma_frequency_eV": 4.0, "resistivity_times_mean_free_path_along_best_axis_1e-16_ohm_m2": 14.4, "resistivity_times_mean_free_path_along_worst_axis_1e-16_ohm_m2": 25.9}, "ground_state": {"method": "r²SCAN", "program": "dft", "energy_above_hull_meV_per_atom": 109, "magnetic_order": "none"}, "notes_on_the_results": {"notes": ["The plasma frequency is 4.00 eV in the ab plane and 3.25 along c, with a root mean square of 3.76. On their own k-mesh, these sums have 0.49 states per eV and atom at the Fermi level.", "The resistivity times λ is 14.4 × 10⁻¹⁶ Ω m² in the ab plane and 25.9 along c, with a harmonic mean of 16.9."]}, "run_times": {"this_property": ["r²SCAN single point with band energies (10 atoms, 256 k-points, bands at 50 k-points): 33 s on 4 vCPUs (Intel Xeon).", "r²SCAN single point with band energies, 4 runs (10 atoms, 256 k-points): from 10 s (bands at 276 k-points) to 40 s (bands at 320 k-points) on 16 vCPUs, summing to 93 s.", "BoltzTraP2, band interpolation and Boltzmann transport, 3 runs (10 atoms, 6 bands): from 4 s (50 irreducible k-points) to 4 s (276 irreducible k-points) on 4 vCPUs (Intel Xeon), summing to 12 s.", "Together these used 28 vCPU-minutes."]}}